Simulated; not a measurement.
{"formula": "KHgRhCl6", "space_group": "P-31c", "property": "phonon spectrum", "method": {"name": "harmonic phonons by finite displacements in r²SCAN+rVV10", "program": "Our DFT code for the forces and phonopy 4.13 for the interpolation, with our own scripts for the force constants and sums", "known_error": "In our tests of r²SCAN, 11 of 136 crystals with a measured structure had an imaginary mode, and in 7 crystals whose lowest mode was at 20i to 73i cm⁻¹, VASP's lay within 9 cm⁻¹ of it."}, "notes": ["The force constants are from frozen waves at 4 distinct wavevectors, on a superlattice that is at least 13 Å across.", "The LO–TO splitting is from Born charges and ε∞ found by perturbation theory in our DFT code with r²SCAN.", "The optical frequencies at Γ are without the shift of the longitudinal modes.", "The zone's boundary is listed only where a wave doubles the cell.", "The dispersion's lines are in the reciprocal axes of the conventional cell, and run from Γ up to the wave that doubles the primitive cell. A point with * is interpolated, which is least sure for the lowest branches, and can make a real mode imaginary. At ζ = 0 the longitudinal modes have their shift for that direction. A mode with * that lies below the lowest calculated one may be the interpolation's own error.", "A negative frequency is an imaginary one.", "The values leave out spin–orbit coupling.", "The remaining notes are on the crystal's structure and ground state.", "In our tests on compounds of Rh, Ir, Pd, Pt or Au with oxygen or a halogen, the gap in r²SCAN+rVV10 was typically 30 to 50% narrower than HSE06's, which may itself be too wide."], "caution": "Some of these results are doubtful; see the notes after them.", "structure": {"cell": {"a": 6.609, "c": 12.903}, "sites": [["K", "2b", 0, 0, 0], ["Hg", "2c", "1/3", "2/3", 0.25], ["Rh", "2d", "2/3", "1/3", 0.25], ["Cl", "12i", 0.0392, 0.3855, 0.6442]], "relaxed_in": "r²SCAN+rVV10", "starting_structure": "a calculated one from the Alexandria database"}, "values": {"has_imaginary_modes": true, "most_imaginary_frequency_cm-1": -11, "most_imaginary_at": "M", "highest_frequency_cm-1": 334, "optical_frequencies_at_gamma_cm-1": [21, 30, 30, 31, 41, 55, 55, 60, 60, 83, 83, 89, 103, 103, 109, 109, 112, 121, 121, 126, 128, 144, 144, 146, 148, 148, 158, 165, 165, 167, 167, 199, 201, 239, 239, 240, 242, 242, 243, 289, 289, 290, 290, 308, 308, 309, 309, 311, 313, 323, 333], "highest_longitudinal_frequency_at_gamma_cm-1": 334, "frequencies_at_zone_boundary_cm-1": {"M": [-11, -5, 10, 26, 26, 40, 54, 58, 61, 69, 70, 71, 71, 77, 85, 94, 97, 108, 109, 110, 120, 120, 130, 133, 140, 140, 141, 142, 145, 145, 173, 174, 187, 187, 193, 195, 231, 232, 237, 239, 246, 248, 290, 291, 292, 292, 311, 311, 312, 312, 314, 318, 319, 320], "L": [-4, -4, 21, 21, 32, 32, 55, 55, 69, 69, 71, 71, 77, 77, 83, 83, 95, 95, 118, 118, 122, 122, 130, 130, 140, 140, 141, 141, 144, 144, 174, 174, 187, 187, 195, 195, 231, 231, 238, 238, 247, 247, 291, 291, 292, 292, 311, 311, 312, 312, 315, 315, 320, 320], "A": [21, 21, 21, 21, 23, 23, 38, 38, 58, 58, 58, 58, 91, 91, 91, 91, 98, 98, 117, 117, 117, 117, 126, 126, 146, 146, 146, 146, 162, 162, 166, 166, 166, 166, 200, 200, 240, 240, 240, 240, 242, 242, 290, 290, 290, 290, 309, 309, 309, 309, 312, 312, 333, 333]}, "dispersion_cm-1": {"(ζ, 0, 0)": {"ζ = 0": [0, 0, 0, 21, 30, 30, 31, 41, 55, 60, 60, 61, 83, 86, 89, 103, 103, 109, 110, 112, 121, 126, 126, 128, 144, 144, 146, 148, 158, 158, 165, 165, 167, 168, 199, 201, 239, 239, 240, 241, 243, 245, 289, 289, 290, 290, 308, 309, 309, 311, 313, 321, 323, 333], "ζ = 1/4*": [-8, 16, 23, 25, 30, 36, 42, 47, 57, 60, 61, 63, 82, 84, 89, 96, 98, 108, 110, 116, 122, 124, 130, 131, 140, 140, 144, 144, 147, 149, 170, 171, 173, 177, 199, 200, 234, 236, 239, 239, 246, 247, 290, 291, 291, 292, 310, 310, 311, 312, 312, 319, 321, 326], "ζ = 3/8*": [-12, 5, 15, 27, 30, 38, 52, 55, 59, 64, 66, 69, 76, 85, 85, 91, 96, 109, 109, 115, 119, 123, 130, 132, 139, 140, 141, 144, 145, 145, 172, 173, 181, 184, 197, 198, 231, 233, 238, 239, 246, 248, 290, 291, 291, 292, 311, 311, 311, 312, 314, 318, 319, 322], "ζ = 1/2": [-11, -5, 10, 26, 26, 40, 54, 58, 61, 69, 70, 71, 71, 77, 85, 94, 97, 108, 109, 110, 120, 120, 130, 133, 140, 140, 141, 142, 145, 145, 173, 174, 187, 187, 193, 195, 231, 232, 237, 239, 246, 248, 290, 291, 292, 292, 311, 311, 312, 312, 314, 318, 319, 320]}, "(ζ, ζ, 0)": {"ζ = 0": [0, 0, 0, 21, 30, 30, 31, 41, 55, 60, 60, 61, 83, 86, 89, 103, 103, 109, 110, 112, 121, 126, 126, 128, 144, 144, 146, 148, 158, 158, 165, 165, 167, 168, 199, 201, 239, 239, 240, 241, 243, 245, 289, 289, 290, 290, 308, 309, 309, 311, 313, 321, 323, 333], "ζ = 1/3*": [18, 18, 26, 26, 33, 37, 56, 56, 60, 61, 61, 65, 78, 86, 86, 91, 91, 98, 115, 115, 118, 130, 130, 132, 132, 140, 141, 143, 144, 144, 176, 179, 185, 185, 195, 195, 232, 232, 234, 234, 248, 248, 291, 291, 291, 292, 311, 311, 313, 313, 313, 316, 319, 319], "ζ = 1/2": [-11, -5, 10, 26, 26, 40, 54, 58, 61, 69, 70, 71, 71, 77, 85, 94, 97, 108, 109, 110, 120, 120, 130, 133, 140, 140, 141, 142, 145, 145, 173, 174, 187, 187, 193, 195, 231, 232, 237, 239, 246, 248, 290, 291, 292, 292, 311, 311, 312, 312, 314, 318, 319, 320]}, "(0, 0, ζ)": {"ζ = 0": [0, 0, 0, 30, 30, 31, 34, 41, 55, 55, 60, 60, 83, 83, 89, 103, 103, 109, 109, 112, 121, 121, 126, 128, 144, 144, 146, 148, 148, 165, 165, 167, 167, 173, 199, 201, 239, 239, 240, 241, 241, 243, 289, 289, 290, 290, 308, 308, 309, 309, 311, 313, 333, 334], "ζ = 1/4*": [11, 11, 13, 27, 27, 29, 35, 40, 56, 56, 60, 60, 85, 85, 91, 98, 98, 107, 113, 113, 120, 120, 126, 127, 145, 145, 148, 148, 152, 165, 165, 167, 167, 170, 200, 201, 240, 240, 240, 241, 241, 242, 289, 289, 290, 290, 308, 308, 309, 309, 311, 313, 333, 334], "ζ = 1/2": [21, 21, 21, 21, 23, 23, 38, 38, 58, 58, 58, 58, 91, 91, 91, 91, 98, 98, 117, 117, 117, 117, 126, 126, 146, 146, 146, 146, 162, 162, 166, 166, 166, 166, 200, 200, 240, 240, 240, 240, 242, 242, 290, 290, 290, 290, 309, 309, 309, 309, 312, 312, 333, 333]}}, "density_of_states": {"bin_width_cm-1": 20, "percent_of_modes": [4, 7, 5, 7, 8, 7, 9, 8, 5, 5, 0, 7, 4, 0, 7, 12, 2], "percent_imaginary": 0.4}, "mean_frequency_cm-1": null, "zero_point_energy_meV_per_atom": null, "vibrational_entropy_J_per_K_mol_atoms": null, "isochoric_heat_capacity_J_per_K_mol_atoms": null}, "ground_state": {"method": "r²SCAN+rVV10", "program": "our DFT code", "energy_above_hull_meV_per_atom": 32, "magnetic_order": "none"}, "notes_on_the_results": {"notes": ["There are imaginary modes at 2 of the 4 wavevectors that were calculated. The lowest calculated mode is 11i cm⁻¹ at M. It has 61% of its kinetic energy on Cl, 27% on Hg and 12% on Rh. Cl moves furthest. So the crystal would probably distort at 0 K, unless zero-point motion prevents it. Heat can make such a structure stable, which harmonic phonons can't show.", "The sums over the modes don't count as values, since they need every mode to be real. With every imaginary mode, which is 0.4% of all, taken as a real one of the same size, the sums over the zone give a mean frequency of 164 cm⁻¹, a zero-point energy of 30.4 meV per atom, and at 298 K an entropy of 38.4 and a heat capacity of 23.3 J/(K·mol of atoms). The lowest gap in the spectrum runs from 187 to 193 cm⁻¹."]}, "run_times": {"this_property": ["Our DFT code, r²SCAN+rVV10 single point, 48 runs: from 19 s (18 atoms, 96 k-points) to 2.9 min (36 atoms, 48 k-points) on 16 vCPUs (Intel Xeon), summing to 49 min.", "Our DFT code, r²SCAN DFPT permittivity and Born charges with their ground state (18 atoms, 48 k-points, further k-points of its own for the field's response): 21 s on 16 vCPUs (Intel Xeon).", "phonopy, phonon spectrum and thermal properties from given force constants (18 atoms): 11 s on 4 vCPUs (Intel Xeon).", "phonopy, phonon density of states from given force constants (18 atoms): 4 s on 4 vCPUs (Intel Xeon).", "phonopy, phonon dispersion from given force constants (18 atoms): 2 s on 4 vCPUs (Intel Xeon).", "Together these used 13 vCPU-hours."]}}